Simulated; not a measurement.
{"material": "amorphous Si₁O₁.₇₁N₀.₁₉ on monolayer WSe₂", "family": "amorphous insulators on monolayer channels", "design": {"channel": "WSe2", "host": "Si", "guest": null, "share": 0.3, "nitrogen": 0.1}, "what": "one periodic stack of amorphous Si₁O₁.₇₁N₀.₁₉ and monolayer WSe₂, with two interfaces", "formula": "W12H8N10O85Se24Si48", "method": "A stack is periodic, with one perfect trigonal prismatic sheet of 12 formula units between the two faces of a film of the insulator. The film was melted and quenched alone by the learned potential PET-MAD, with every mass set to 25 u, and four hydrogens on each face, which extra anions balance (two H₂O in an oxide). Restraints kept it within 21 Å, the anions apart, and each hydrogen on an anion near its face. That potential, with D3's dispersion, laid the sheet on the film and set the stack's height. Then r²SCAN+rVV10 relaxed its atoms for up to about eight steps at Γ, and r²SCAN at one other k-point lined up the sheet and the film's middle by the potentials at their atoms. The insulator's edges are medians over 6 cells of the glass alone, which PET-MAD quenched and r²SCAN relaxed. They are from PBE0 with 1/ε∞ of exact exchange, in one snapshot of PET-MAD's zero-point and 300 K vibrations. The sheet is cut from the 2H crystal, as r²SCAN+rVV10 relaxes that. Its edges are the free sheet's in HSE06, each moved as spin–orbit coupling moves r²SCAN's. The code is our DFT code, but for the crystal, the spin–orbit shifts and the glass's ε∞, which are VASP's.", "check_against_measurements": {"summary": "This method failed its check, against 20 barriers for holes by photoemission on MoS₂ and WS₂ of one or more layers. A change of insulator was 1.31 eV off (root mean square), where 0.5 was allowed and predicting no change gives 1.28. The values were 1.0 eV off, and the worst, one each of TiO₂ and ZnO, 2.5 eV. Three changes of channel on silica were 0.95 eV off, against 0.57. Six conduction edges by internal photoemission were from 0.4 eV too low to 1.4 eV too high. These figures are from before hydrogen was tethered to the anions in the melt. The channel's gap, which the barrier for electrons subtracts, is unchecked, as are the density, the permittivity and the bonds.", "properties": {}}, "caveats": ["The barriers rest on the dipoles of the film's faces, which the potential and the assumed amount of hydrogen set, and the standard errors leave that out. The potential feels no long-range field, and nothing keeps a film unpolarised. So a stack's barriers are for the film's middle, between faces whose own can differ by 2 eV. An insulator that is grown on a sheet may meet it quite differently, and its screening of the sheet's gap isn't included.", "A stack has a gap if r²SCAN gives it over 0.3 eV at its one k-point. The others are averaged in, and the mean is unsound if they are the majority.", "By our own rule, a cell is partly crystallised if its cations' strongest Bragg peak is over half a perfect crystal's. Glassy ones have 0.15 to 0.4 of it, and some lie between.", "The hybrid's gaps of these glasses can miss those of real films by about 2 eV either way. Silica's is 9.9 eV against a measured 8.9 (Afanas'ev and Stesmans, 2000).", "The quick quench leaves defects in some films, such as molecules of water, or silicon with under four anions."], "against_photoemission": "This very pair wasn't compared. In the check's SiO₂ on multilayer WSe₂, the insulator's conduction edge over the channel's valence edge is 0.41 eV below one group's measured value. Nitrogen moves the valence edge, and this design may miss by another amount.", "this_stack": {"electron_barrier_ev": 1.504, "hole_barrier_ev": 5.279, "r2scan_gap_at_one_k_point_ev": 1.708}, "mean_of_all_stacks": {"electron_barrier_ev": 2.07, "hole_barrier_ev": 4.713, "percent_with_a_gap": 100.0}, "partly_crystallised": false, "strongest_bragg_peak_of_the_cations": 0.198, "closest_pair_across_without_hydrogen": {"atoms": "Se–Si", "angstrom": 2.54}, "hydrogens_on_no_anion": 0, "oxygens_with_two_or_more_hydrogens": 0, "silicons_with_under_four_anions": 3, "quench_ps": 14.1, "structure_from_learned_potential": {"lattice_angstrom": [[11.424, 0.0, 0.0], [-5.712, 9.894, 0.0], [0.0, 0.0, 28.179]], "sites_fractional": [["W", 0.1763, 0.6746, 0.0578], ["Se", 0.8436, 0.3409, 0.9989], ["Se", 0.8418, 0.3415, 0.1171], ["W", 0.3435, 0.0098, 0.057], ["Se", 0.0096, 0.6742, 0.9986], ["Se", 0.0091, 0.675, 0.116], ["W", 0.177, 0.1776, 0.0584], ["Se", 0.843, 0.8437, 0.9983], ["Se", 0.8448, 0.843, 0.1168], ["W", 0.3423, 0.5085, 0.059], ["Se", 0.0112, 0.177, 0.0003], ["Se", 0.0097, 0.1755, 0.1179], ["W", 0.5098, 0.844, 0.0582], ["Se", 0.1765, 0.507, 0.9992], ["Se", 0.1764, 0.5099, 0.1179], ["W", 0.5107, 0.343, 0.0583], ["Se", 0.1759, 0.0105, 0.9985], ["Se", 0.1759, 0.0083, 0.1155], ["W", 0.6789, 0.676, 0.0579], ["Se", 0.3442, 0.3437, 0.9998], ["Se", 0.3437, 0.3425, 0.1178], ["W", 0.8438, 0.0097, 0.058], ["Se", 0.5096, 0.6756, 0.9997], ["Se", 0.5105, 0.6769, 0.117], ["W", 0.6755, 0.1751, 0.0579], ["Se", 0.3431, 0.8415, 0.9985], ["Se", 0.3411, 0.8438, 0.1161], ["W", 0.8419, 0.5076, 0.0578], ["Se", 0.5102, 0.1766, 0.9985], ["Se", 0.5087, 0.1748, 0.1169], ["W", 0.0088, 0.8415, 0.0572], ["Se", 0.6763, 0.5091, 0.9986], ["Se", 0.6771, 0.5091, 0.1174], ["W", 0.0096, 0.3416, 0.0586], ["Se", 0.6771, 0.0088, 0.9987], ["Se", 0.6767, 0.0098, 0.1171], ["Si", 0.4987, 0.721, 0.2869], ["Si", 0.2615, 0.6171, 0.4848], ["O", 0.6728, 0.3653, 0.7841], ["Si", 0.3558, 0.51, 0.76], ["Si", 0.1602, 0.7735, 0.5258], ["Si", 0.1178, 0.7631, 0.7977], ["O", 0.9543, 0.1073, 0.9145], ["Si", 0.8593, 0.3642, 0.4695], ["O", 0.2821, 0.4256, 0.7114], ["O", 0.4874, 0.9422, 0.5617], ["O", 0.766, 0.9797, 0.8609], ["O", 0.7717, 0.6508, 0.4965], ["O", 0.8652, 0.282, 0.6428], ["O", 0.203, 0.6329, 0.4338], ["Si", 0.7208, 0.2595, 0.6623], ["O", 0.1667, 0.8691, 0.5696], ["O", 0.4461, 0.6161, 0.2405], ["O", 0.5272, 0.3378, 0.384], ["Si", 0.071, 0.334, 0.3533], ["O", 0.9374, 0.1996, 0.3336], ["O", 0.1764, 0.2665, 0.5293], ["Si", 0.5854, 0.155, 0.4754], ["O", 0.9146, 0.8243, 0.7021], ["O", 0.2243, 0.0077, 0.228], ["O", 0.1792, 0.6386, 0.5286], ["Si", 0.4008, 0.6787, 0.195], ["O", 0.68, 0.0662, 0.3309], ["O", 0.2082, 0.2788, 0.2355], ["N", 0.8001, 0.0609, 0.4167], ["N", 0.4579, 0.6387, 0.6084], ["Si", 0.2385, 0.2678, 0.2907], ["Si", 0.4602, 0.2479, 0.3348], ["O", 0.3922, 0.0799, 0.7028], ["O", 0.8625, 0.7252, 0.3323], ["O", 0.7328, 0.7201, 0.4082], ["O", 0.9689, 0.6542, 0.6599], ["O", 0.0185, 0.2055, 0.6835], ["Si", 0.0347, 0.7893, 0.6933], ["Si", 0.2393, 0.0572, 0.7055], ["Si", 0.9793, 0.244, 0.6341], ["O", 0.923, 0.3508, 0.7734], ["Si", 0.6703, 0.9933, 0.8245], ["O", 0.9129, 0.8553, 0.8015], ["Si", 0.5219, 0.0959, 0.5782], ["O", 0.7401, 0.4084, 0.6521], ["O", 0.1421, 0.1161, 0.3111], ["Si", 0.1093, 0.2082, 0.5801], ["O", 0.5062, 0.9118, 0.7095], ["N", 0.3301, 0.1211, 0.3685], ["Si", 0.8407, 0.6903, 0.8035], ["Si", 0.1769, 0.0213, 0.3439], ["O", 0.2157, 0.0664, 0.5089], ["N", 0.7018, 0.5813, 0.8367], ["Si", 0.6591, 0.9233, 0.4403], ["O", 0.7226, 0.625, 0.6551], ["Si", 0.8091, 0.0633, 0.3539], ["O", 0.0924, 0.2401, 0.7636], ["O", 0.4427, 0.0175, 0.7815], ["O", 0.8371, 0.4496, 0.5102], ["O", 0.7132, 0.2587, 0.446], ["O", 0.5467, 0.8193, 0.403], ["Si", 0.3812, 0.4641, 0.4497], ["Si", 0.229, 0.0328, 0.565], ["O", 0.2431, 0.195, 0.6899], ["N", 0.7399, 0.6212, 0.7524], ["O", 0.6081, 0.1484, 0.6254], ["O", 0.3319, 0.8616, 0.2555], ["O", 0.0297, 0.2916, 0.8472], ["O", 0.6043, 0.1839, 0.5312], ["O", 0.6884, 0.8332, 0.478], ["Si", 0.7504, 0.2737, 0.7735], ["Si", 0.4801, 0.8846, 0.2412], ["Si", 0.7535, 0.7659, 0.3518], ["Si", 0.1869, 0.1802, 0.4861], ["O", 0.3905, 0.5386, 0.3992], ["O", 0.2016, 0.3622, 0.3228], ["O", 0.7967, 0.2801, 0.2729], ["N", 0.5933, 0.6896, 0.3294], ["O", 0.9429, 0.4661, 0.4284], ["Si", 0.0622, 0.3453, 0.7934], ["O", 0.1513, 0.0284, 0.7541], ["Si", 0.6245, 0.4852, 0.7863], ["O", 0.6605, 0.7859, 0.6999], ["O", 0.0637, 0.291, 0.4088], ["Si", 0.0714, 0.9773, 0.8047], ["N", 0.3199, 0.2896, 0.4487], ["Si", 0.9525, 0.1784, 0.4447], ["O", 0.135, 0.3411, 0.6114], ["O", 0.8393, 0.5917, 0.5795], ["Si", 0.0727, 0.5675, 0.398], ["Si", 0.4386, 0.8821, 0.5093], ["Si", 0.018, 0.7877, 0.3505], ["O", 0.2174, 0.286, 0.9014], ["O", 0.5876, 0.0468, 0.2445], ["N", 0.5184, 0.6243, 0.5815], ["O", 0.0705, 0.73, 0.2328], ["O", 0.1556, 0.9275, 0.6703], ["O", 0.4437, 0.6724, 0.7515], ["O", 0.1461, 0.8999, 0.8251], ["O", 0.9208, 0.2665, 0.4837], ["O", 0.0594, 0.9256, 0.3827], ["N", 0.6694, 0.1933, 0.7189], ["O", 0.5544, 0.2028, 0.3076], ["O", 0.3978, 0.3117, 0.2984], ["O", 0.3851, 0.1024, 0.5816], ["Si", 0.1925, 0.8679, 0.2556], ["Si", 0.3883, 0.9196, 0.8284], ["O", 0.0119, 0.712, 0.504], ["O", 0.4528, 0.1467, 0.4543], ["O", 0.2199, 0.48, 0.7919], ["O", 0.5158, 0.9056, 0.8451], ["O", 0.3798, 0.6869, 0.3285], ["Si", 0.8177, 0.5668, 0.6366], ["Si", 0.1622, 0.2665, 0.7114], ["O", 0.5671, 0.9916, 0.4712], ["O", 0.8149, 0.928, 0.3418], ["Si", 0.6551, 0.1508, 0.289], ["O", 0.0792, 0.4796, 0.3541], ["O", 0.1033, 0.7629, 0.7399], ["Si", 0.0679, 0.1907, 0.8768], ["O", 0.9446, 0.1317, 0.5909], ["O", 0.0425, 0.6803, 0.3782], ["N", 0.1459, 0.8804, 0.3112], ["O", 0.2587, 0.7701, 0.8134], ["Si", 0.5661, 0.8202, 0.7341], ["O", 0.6653, 0.9154, 0.7754], ["O", 0.2752, 0.4845, 0.4825], ["O", 0.0333, 0.1056, 0.4644], ["O", 0.3622, 0.9942, 0.8736], ["O", 0.2988, 0.8781, 0.4955], ["Si", 0.7528, 0.7148, 0.7037], ["O", 0.4187, 0.7385, 0.4945], ["O", 0.466, 0.4566, 0.7775], ["O", 0.1575, 0.1004, 0.5948], ["O", 0.7069, 0.1505, 0.8116], ["O", 0.9627, 0.6532, 0.8133], ["Si", 0.4029, 0.2226, 0.4174], ["Si", 0.503, 0.0481, 0.7277], ["Si", 0.8627, 0.6, 0.5234], ["O", 0.0914, 0.0956, 0.8389], ["Si", 0.6822, 0.6886, 0.4632], ["Si", 0.4736, 0.6786, 0.3704], ["O", 0.534, 0.5552, 0.4693], ["H", 0.7931, 0.3533, 0.2576], ["H", 0.2002, 0.2039, 0.2171], ["H", 0.2389, 0.0095, 0.1941], ["H", 0.069, 0.7118, 0.1992], ["H", 0.8398, 0.0366, 0.8858], ["H", 0.4394, 0.0291, 0.8944], ["H", 0.2851, 0.2669, 0.8898], ["H", 0.7069, 0.5448, 0.8687]]}, "structure_after_r2scan": {"lattice_angstrom": [[11.424, 0.0, 0.0], [-5.712, 9.894, 0.0], [0.0, 0.0, 28.179]], "sites_fractional": [["W", 0.1724, 0.736, 0.0572], ["Se", 0.8387, 0.4035, 0.9977], ["Se", 0.8382, 0.4034, 0.1168], ["W", 0.3387, 0.0713, 0.0569], ["Se", 0.0058, 0.7375, 0.998], ["Se", 0.0055, 0.7378, 0.1158], ["W", 0.1736, 0.2397, 0.0573], ["Se", 0.8396, 0.9043, 0.9972], ["Se", 0.8411, 0.9059, 0.1168], ["W", 0.3368, 0.57, 0.0579], ["Se", 0.0066, 0.2393, 0.9984], ["Se", 0.0052, 0.2374, 0.1167], ["W", 0.5071, 0.9063, 0.0574], ["Se", 0.1722, 0.5701, 0.9976], ["Se", 0.1698, 0.5694, 0.1169], ["W", 0.506, 0.4057, 0.0578], ["Se", 0.1726, 0.0727, 0.9976], ["Se", 0.1727, 0.0726, 0.1162], ["W", 0.6763, 0.7388, 0.0574], ["Se", 0.3402, 0.406, 0.9984], ["Se", 0.3395, 0.4056, 0.1176], ["W", 0.8392, 0.0702, 0.0569], ["Se", 0.5064, 0.7374, 0.9989], ["Se", 0.507, 0.7385, 0.1161], ["W", 0.6725, 0.2369, 0.0572], ["Se", 0.3394, 0.9039, 0.9981], ["Se", 0.3385, 0.9048, 0.1162], ["W", 0.8386, 0.5697, 0.0572], ["Se", 0.5057, 0.2385, 0.9982], ["Se", 0.5057, 0.2375, 0.1165], ["W", 0.0062, 0.9059, 0.0569], ["Se", 0.673, 0.5712, 0.9981], ["Se", 0.6738, 0.5711, 0.117], ["W", 0.0051, 0.4046, 0.0573], ["Se", 0.6729, 0.0709, 0.9974], ["Se", 0.6738, 0.0717, 0.1166], ["Si", 0.5036, 0.7172, 0.287], ["Si", 0.2601, 0.6035, 0.4839], ["O", 0.67, 0.3464, 0.7843], ["Si", 0.355, 0.4924, 0.761], ["Si", 0.1599, 0.7601, 0.5255], ["Si", 0.1178, 0.7455, 0.797], ["O", 0.9603, 0.0843, 0.9136], ["Si", 0.8601, 0.3505, 0.4695], ["O", 0.2818, 0.4087, 0.7119], ["O", 0.487, 0.9272, 0.5612], ["O", 0.7667, 0.9689, 0.8644], ["O", 0.7704, 0.6359, 0.4965], ["O", 0.8663, 0.2637, 0.6456], ["O", 0.2023, 0.6208, 0.4331], ["Si", 0.7204, 0.2424, 0.6628], ["O", 0.1662, 0.8555, 0.5693], ["O", 0.4482, 0.6145, 0.2407], ["O", 0.5251, 0.3252, 0.3824], ["Si", 0.075, 0.3198, 0.3542], ["O", 0.9431, 0.1841, 0.3347], ["O", 0.182, 0.257, 0.53], ["Si", 0.5846, 0.1412, 0.4748], ["O", 0.9126, 0.8068, 0.7019], ["O", 0.2234, 0.9863, 0.2257], ["O", 0.1787, 0.6251, 0.5281], ["Si", 0.3929, 0.6764, 0.197], ["O", 0.6853, 0.0612, 0.3332], ["O", 0.2009, 0.2725, 0.2365], ["N", 0.8025, 0.0474, 0.4177], ["N", 0.4414, 0.6221, 0.6072], ["Si", 0.2374, 0.2528, 0.2897], ["Si", 0.4598, 0.2337, 0.3332], ["O", 0.3909, 0.0584, 0.7021], ["O", 0.8607, 0.7106, 0.3317], ["O", 0.7331, 0.7064, 0.4084], ["O", 0.9684, 0.6384, 0.6593], ["O", 0.0217, 0.1818, 0.6824], ["Si", 0.0337, 0.7735, 0.6929], ["Si", 0.2395, 0.0393, 0.7053], ["Si", 0.9788, 0.2251, 0.6348], ["O", 0.9211, 0.3332, 0.7736], ["Si", 0.6727, 0.9755, 0.8261], ["O", 0.9127, 0.8368, 0.8015], ["Si", 0.5217, 0.0804, 0.5782], ["O", 0.7419, 0.3916, 0.651], ["O", 0.1414, 0.0998, 0.3091], ["Si", 0.1112, 0.1962, 0.58], ["O", 0.5072, 0.8941, 0.7113], ["N", 0.3288, 0.1082, 0.3673], ["Si", 0.8402, 0.6718, 0.8036], ["Si", 0.1759, 0.0055, 0.3423], ["O", 0.2199, 0.0556, 0.5093], ["N", 0.702, 0.5632, 0.8368], ["Si", 0.6606, 0.9098, 0.4406], ["O", 0.7207, 0.6073, 0.655], ["Si", 0.8115, 0.0508, 0.3548], ["O", 0.0896, 0.2225, 0.7631], ["O", 0.439, 0.0007, 0.782], ["O", 0.8378, 0.4363, 0.51], ["O", 0.7138, 0.2452, 0.4462], ["O", 0.548, 0.8067, 0.4035], ["Si", 0.3811, 0.4519, 0.4493], ["Si", 0.2299, 0.0195, 0.5655], ["O", 0.2483, 0.1803, 0.6906], ["N", 0.7389, 0.6028, 0.7524], ["O", 0.6108, 0.1327, 0.6247], ["O", 0.361, 0.8825, 0.265], ["O", 0.0267, 0.2707, 0.8468], ["O", 0.5999, 0.1692, 0.5307], ["O", 0.6893, 0.82, 0.4786], ["Si", 0.7483, 0.2552, 0.7742], ["Si", 0.4953, 0.887, 0.2419], ["Si", 0.7526, 0.7517, 0.3518], ["Si", 0.1905, 0.1693, 0.4868], ["O", 0.3906, 0.5268, 0.3991], ["O", 0.2072, 0.3462, 0.3253], ["O", 0.8071, 0.2808, 0.2794], ["N", 0.5934, 0.677, 0.3296], ["O", 0.9442, 0.4508, 0.4282], ["Si", 0.06, 0.3271, 0.7935], ["O", 0.149, 0.0092, 0.7532], ["Si", 0.6234, 0.4675, 0.7866], ["O", 0.6581, 0.7669, 0.7002], ["O", 0.066, 0.2782, 0.4101], ["Si", 0.0712, 0.9591, 0.8043], ["N", 0.3218, 0.2775, 0.4486], ["Si", 0.9544, 0.1655, 0.4457], ["O", 0.134, 0.3266, 0.6121], ["O", 0.8378, 0.5771, 0.5795], ["Si", 0.0722, 0.553, 0.3971], ["Si", 0.4378, 0.8678, 0.5088], ["Si", 0.0169, 0.7722, 0.3489], ["O", 0.2206, 0.2745, 0.8985], ["O", 0.6109, 0.0484, 0.2441], ["N", 0.4687, 0.5522, 0.5905], ["O", 0.1138, 0.7134, 0.2308], ["O", 0.1536, 0.9116, 0.6693], ["O", 0.4439, 0.6548, 0.7529], ["O", 0.1465, 0.8823, 0.8245], ["O", 0.9213, 0.2531, 0.4846], ["O", 0.0588, 0.91, 0.3813], ["N", 0.6671, 0.1765, 0.7191], ["O", 0.5557, 0.1895, 0.3073], ["O", 0.3963, 0.2935, 0.2957], ["O", 0.3851, 0.087, 0.5827], ["Si", 0.2102, 0.8581, 0.2564], ["Si", 0.3879, 0.9003, 0.8284], ["O", 0.0111, 0.699, 0.5041], ["O", 0.4535, 0.1332, 0.4524], ["O", 0.2178, 0.4615, 0.7921], ["O", 0.5151, 0.8852, 0.844], ["O", 0.3824, 0.68, 0.3289], ["Si", 0.8169, 0.5505, 0.6366], ["Si", 0.1637, 0.2487, 0.7118], ["O", 0.5672, 0.9781, 0.4711], ["O", 0.8143, 0.9141, 0.3424], ["Si", 0.6648, 0.1464, 0.2902], ["O", 0.0816, 0.4646, 0.3541], ["O", 0.1029, 0.7465, 0.7391], ["Si", 0.0712, 0.1735, 0.8757], ["O", 0.9459, 0.1181, 0.5899], ["O", 0.0386, 0.663, 0.3769], ["N", 0.1437, 0.8643, 0.3095], ["O", 0.258, 0.7512, 0.8123], ["Si", 0.5672, 0.8028, 0.7359], ["O", 0.6694, 0.8978, 0.7765], ["O", 0.2733, 0.4706, 0.4818], ["O", 0.0356, 0.0936, 0.4662], ["O", 0.3597, 0.9707, 0.8741], ["O", 0.2983, 0.8645, 0.4949], ["Si", 0.751, 0.6966, 0.7038], ["O", 0.4176, 0.7244, 0.4937], ["O", 0.4645, 0.4382, 0.778], ["O", 0.1589, 0.088, 0.5949], ["O", 0.7034, 0.1305, 0.811], ["O", 0.9629, 0.6353, 0.8127], ["Si", 0.4023, 0.2095, 0.4159], ["Si", 0.502, 0.0299, 0.7287], ["Si", 0.862, 0.586, 0.5235], ["O", 0.0958, 0.0812, 0.8369], ["Si", 0.6823, 0.6755, 0.4632], ["Si", 0.474, 0.6668, 0.37], ["O", 0.5334, 0.5429, 0.4695], ["H", 0.8177, 0.3329, 0.2514], ["H", 0.1888, 0.2047, 0.2135], ["H", 0.2715, 0.0023, 0.196], ["H", 0.0719, 0.7167, 0.2013], ["H", 0.856, 0.0247, 0.89], ["H", 0.4257, 0.9879, 0.8984], ["H", 0.284, 0.2425, 0.8959], ["H", 0.7042, 0.5286, 0.8695]]}, "definitions": "The barrier for holes is the channel's valence edge less the insulator's, and that for electrons is the insulator's conduction edge less the channel's. By our own rule, the glass's valence edge passes over one filled level for every 20 anions, which in oxides usually puts it 0.2 to 0.7 eV under the highest, and with nitrogen can put it further. Its conduction edge passes over up to as many empty levels that are spread over fewer than ten atoms.", "run_times": ["r²SCAN and HSE06 on the channel in our DFT code, 2 runs (3 to 12 atoms): 24 to 45 s each on 16 vCPUs (AMD EPYC, Intel Xeon).", "melt, quench and vibrations of the glass with PET-MAD, 6 runs (119 atoms): 1,652 to 2,579 s each on 4 vCPUs (AMD EPYC).", "r²SCAN relaxation of the glass in our DFT code, 6 runs (119 atoms): 101 to 241 s each on 16 vCPUs (AMD EPYC, Intel Xeon).", "levels of the glass in our DFT code, once with HSE06 and twice with dielectric-dependent PBE0, 6 runs (119 atoms): 208 to 285 s each on 16 vCPUs (AMD EPYC).", "melt and quench of the film with PET-MAD, 16 runs (151 atoms): 2,203 to 2,420 s each on 4 vCPUs (AMD EPYC).", "relaxation of the sheet on the film with PET-MAD and D3, 16 runs (187 atoms): 458 to 989 s each on 4 vCPUs (AMD EPYC).", "r²SCAN+rVV10 relaxation of the stack in our DFT code, 16 runs (187 atoms): 73 to 184 s each on 16 vCPUs (AMD EPYC, Intel Xeon)."]}